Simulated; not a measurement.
{"formula": "Ca4NiZn", "space_group": "C2/c", "property": "electric field gradients and quadrupole couplings", "method": {"name": "r²SCAN", "program": "our DFT code", "known_error": "In our tests on 74 crystals, none a known magnet or with a U, 83 quadrupole couplings lay typically 10% from the measured ones, but small ones can be far off, and in four salts with nearly degenerate d orbitals Fe's Mössbauer splittings were mostly 1.6 to 3 times too large."}, "notes": ["The gradients are for atoms at rest. Vzz is the tensor's principal value of largest size. A coupling is the size of eQVzz/h, for the isotope's tabulated quadrupole moment Q (Stone, IAEA, INDC(NDS)-0833, 2021). A site's number counts its element's sites in the structure's order.", "The gradient at Ni is less sure than the known error says. In our repeats of gradients over 0.3 × 10²¹ V/m² that passed our other checks, our DFT code's and VASP's sizes differed by over a quarter at 17 of 48 sites of Ni and 12 of 44 of Ir, against 4% of all others.", "The gradients are those of the magnetic state, whose order, uneven filling of the orbitals or slight distortion can give a site a gradient or an asymmetry that the structure's symmetry forbids. Where it makes a site's atoms differ, the largest is given. An NQR line leaves out the hyperfine field of that order, which would split it."], "caution": "Some of these results are doubtful; see the notes after them.", "structure": {"cell": {"a": 9.286, "b": 13.657, "c": 6.452, "beta": 120.87}, "sites": [["Ca", "8f", 0.1192, 0.1743, 0.0881], ["Ca", "8f", 0.2095, 0.4373, 0.2905], ["Ni", "4e", 0, 0.0011, 0.25], ["Zn", "4e", 0, 0.6339, 0.25]], "relaxed_in": "r²SCAN", "starting_structure": "a calculated one from the Alexandria database"}, "values": {"sites": {"Ca1": {"Vzz_1e21_V_per_m2": -1.18, "asymmetry": 0.53, "isotope": "43Ca", "quadrupole_coupling_size_MHz": 1.16, "highest_NQR_line_MHz": 0.241}, "Ca2": {"Vzz_1e21_V_per_m2": -2.03, "asymmetry": 0.95, "isotope": "43Ca", "quadrupole_coupling_size_MHz": 2.0, "highest_NQR_line_MHz": 0.388}, "Ni": {"Vzz_1e21_V_per_m2": -0.9, "asymmetry": 0.85, "isotope": "61Ni", "quadrupole_coupling_size_MHz": 3.52, "highest_NQR_line_MHz": 1.96}, "Zn": {"Vzz_1e21_V_per_m2": -1.04, "asymmetry": 0.75, "Vzz_axis": "at 37° to its shortest bond (to Ca)", "isotope": "67Zn", "quadrupole_coupling_size_MHz": 3.07, "highest_NQR_line_MHz": 0.846}}}, "ground_state": {"method": "r²SCAN", "program": "our DFT code", "energy_above_hull_meV_per_atom": 67, "magnetic_order": "ferromagnetic", "kind_of_order_is_decided_in_this_method": false}, "notes_on_the_results": {"notes": ["At Ca1, Ca2 and Ni, a coarser mesh of k-points may change the gradient by up to a quarter, or by 0.04 × 10²¹ V/m² where it is small.", "Where the asymmetry is near 1, Vzz's sign and axis say little.", "The remaining notes are on the crystal's structure and ground state.", "The magnetic order is undecided, since the lowest states are too close to rank with confidence. DFT often gives a metal weak moments that the real one lacks, so this one's may not be real."]}, "run_times": {"this_property": ["Our DFT code, r²SCAN single point with electric field gradients, 2 runs (12 atoms, spin-polarised): 2.2 min (288 k-points) and 2.7 min (576 k-points) on 16 vCPUs (AMD EPYC)."]}}